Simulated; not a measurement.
{"formula": "Ba4CoTi2O10", "space_group": "Cmce", "property": "electric field gradients and quadrupole couplings", "method": {"name": "r²SCAN+U (U = 2.3 eV on Co and 1.4 eV on Ti)", "program": "dft", "known_error": "In our tests on 74 crystals, none a known magnet or with a U, 83 quadrupole couplings lay typically 10% from the measured ones, but small ones can be far off, and in four salts with nearly degenerate d orbitals Fe's Mössbauer splittings were mostly 1.6 to 3 times too large."}, "notes": ["The gradients are for atoms at rest. Vzz is the tensor's principal value of largest size. A coupling is the size of eQVzz/h, for the isotope's tabulated quadrupole moment Q (Stone, IAEA, INDC(NDS)-0833, 2021). A site's number counts its element's sites in the structure's order.", "The gradients are those of the magnetic state, whose order, uneven filling of the orbitals or slight distortion can give a site a gradient or an asymmetry that the structure's symmetry forbids. Where it makes a site's atoms differ, the largest is given. An NQR line leaves out the hyperfine field of that order, which would split it.", "The remaining notes are on the crystal's structure and ground state.", "In our tests on oxides, the gap in r²SCAN with a U missed measured ones by 0.5 eV on average, and was about as often too wide as too narrow.", "r²SCAN+U can choose the wrong magnetic order, or give one to a crystal that really has none."], "caution": "Some of these results are doubtful; see the notes after them.", "values": {"sites": {"Ba1": {"Vzz_1e21_V_per_m2": 7.65, "asymmetry": 0.65, "isotope": "137Ba", "quadrupole_coupling_size_MHz": 43.6, "highest_NQR_line_MHz": 23.3}, "Ba2": {"Vzz_1e21_V_per_m2": 10.1, "asymmetry": 0.97, "isotope": "137Ba", "quadrupole_coupling_size_MHz": 57.7, "highest_NQR_line_MHz": 33.1}, "Co": {"Vzz_1e21_V_per_m2": -14.0, "asymmetry": 0.09, "Vzz_axis": "at 87° to its shortest bond (to O)", "isotope": "59Co", "quadrupole_coupling_size_MHz": 142, "highest_NQR_line_MHz": 30.4}, "Ti": {"Vzz_1e21_V_per_m2": -0.48, "asymmetry": 0.8, "isotope": "49Ti", "quadrupole_coupling_size_MHz": 2.89, "highest_NQR_line_MHz": 0.577}, "O1": {"Vzz_1e21_V_per_m2": -1.7, "asymmetry": 0.66, "isotope": "17O", "quadrupole_coupling_size_MHz": 1.05, "highest_NQR_line_MHz": 0.294}, "O2": {"Vzz_1e21_V_per_m2": 9.17, "asymmetry": 0.05, "isotope": "17O", "quadrupole_coupling_size_MHz": 5.68, "highest_NQR_line_MHz": 1.7}, "O3": {"Vzz_1e21_V_per_m2": -1.81, "asymmetry": 0.1, "isotope": "17O", "quadrupole_coupling_size_MHz": 1.12, "highest_NQR_line_MHz": 0.336}, "O4": {"Vzz_1e21_V_per_m2": 8.84, "asymmetry": 0.38, "isotope": "17O", "quadrupole_coupling_size_MHz": 5.47, "highest_NQR_line_MHz": 1.6}}}, "structure": {"cell": {"a": 5.768, "b": 13.309, "c": 12.911}, "sites": [["Ba", "8f", 0, 0.0343, 0.362], ["Ba", "8f", 0, 0.2373, 0.0996], ["Co", "4a", 0, 0, 0], ["Ti", "8f", 0, 0.1309, 0.8477], ["O", "8e", 0.25, 0.3798, 0.25], ["O", "8f", 0, 0.0352, 0.1413], ["O", "8f", 0, 0.2342, 0.3621], ["O", "16g", 0.2207, 0.1011, 0.9654]], "relaxed_in": "r²SCAN+U (U = 2.3 eV on Co and 1.4 eV on Ti)", "starting_structure": "a guess, made by putting other elements into another crystal's structure, and relaxing or resizing it with learned potentials"}, "ground_state": {"method": "r²SCAN+U", "program": "dft", "energy_above_hull_meV_per_atom": 0, "magnetic_order": "ferromagnetic", "kind_of_order_is_decided_in_this_method": false}, "notes_on_the_results": {"notes": ["Among the atoms of Co, Vzz lies along 2 different directions.", "By Löwdin's projections, Co's d orbitals hold 7.11 electrons, and dxy + dx²−y² − (dxz + dyz)/2 − dz² is −0.46, with z along the axis of Vzz. These counts move charge from anions to cations, so they compare only between sites with like neighbours, and to about 0.03 electron. A positive imbalance makes Vzz more positive, but uneven p orbitals, which aren't counted, often outweigh it.", "Where the asymmetry is near 1, Vzz's sign and axis say little.", "The remaining notes are on the crystal's structure and ground state.", "The magnetic order is undecided, since the lowest states are too close to rank with confidence.", "The gap depends on the order: in r²SCAN+U and on the same k-points, another state, with opposed spins and no net moment, has a gap that is 0.07 eV wider.", "The electrons with a U may settle in several states, and this is the lowest that a search found in this cell."]}, "run_times": {"this_property": ["r²SCAN+U single point with electric field gradients (34 atoms, 96 k-points, spin-polarised): 73 s on 16 vCPUs (AMD EPYC).", "r²SCAN+U single point (34 atoms, 96 k-points, spin-polarised): 83 s on 16 vCPUs (AMD EPYC).", "Together these used 42 vCPU-minutes."]}}